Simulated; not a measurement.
{"formula": "Dy2CoSi2", "space_group": "C2/m", "property": "magnetic moments under pressure", "method": {"name": "r²SCAN, from cells of slightly less and more volume with the shape and atoms relaxed, at 0 K", "program": "our DFT code", "known_error": "In our tests of r²SCAN on three strongly magnetic metals, the net moment's fall with pressure was within 12% of the measured one in two of them, but three times too small in YFe₂, and in 29 crystals whose d ln m/d ln V was 1 or more, another meta-GGA found no magnetic order in half, and typically differed by a factor of two in the rest; none of those tests used our PAW files with 4f in the core."}, "notes": ["The remaining notes are on the crystal's structure and ground state.", "Dy is calculated as trivalent, with its 4f electrons held in the core, so their moment and levels are left out. Its PAW file is pslibrary's, regenerated with an added f projector that was set by agreement with VASP.", "r²SCAN puts the magnetic metals Cr, Fe and Co too low in energy beside many of their compounds, so one that has been made can seem unstable, most of all where that element is among its competing phases.", "r²SCAN can give a metal moments that are too large, or that the real one lacks, and can choose the wrong order."], "caution": "The crystal's structure or ground state is in some doubt; see the notes after the results.", "values": {"log_moment_slope_with_log_volume": 1.45, "hydrostatic_bulk_modulus_GPa": 101}, "structure": {"cell": {"a": 10.376, "b": 4.144, "c": 9.977, "beta": 119.26}, "sites": [["Dy", "4i", 0.0018, 0, 0.3285], ["Dy", "4i", 0.188, 0, 0.1023], ["Co", "4i", 0.2724, 0, 0.6262], ["Si", "4i", 0.3464, 0, 0.4347], ["Si", "4i", 0.4989, 0, 0.1262]], "relaxed_in": "r²SCAN", "starting_structure": "a measured one from the Crystallography Open Database"}, "ground_state": {"method": "r²SCAN", "program": "our DFT code", "energy_above_hull_meV_per_atom": 24, "magnetic_order_without_4f_moments": "antiferromagnetic"}, "notes_on_the_results": {"notes": ["With 2% less and more volume (steps of 0.02 in ln V), and the shape and atoms relaxed, in the same magnetic order, the pressure changes by +2.12 and −1.94 GPa, which is a bulk modulus of 101 GPa. Each 1% of volume changes a by 0.39%, b by 0.28% and c by 0.32%, and the angles too.", "The integral of the spin density's size, which is 0.35 μB per atom, changes by −2.96% when squeezed and by +2.82% when stretched, so d ln m/d ln V is 1.45.", "The remaining notes are on the crystal's structure and ground state.", "In its magnetic order, a distortion shifts atoms by up to 0.01 Å, which is averaged out in the structure that is given."]}, "run_times": {"this_property": ["Our DFT code, r²SCAN relaxation in a fixed cell, 7 runs (40 atoms, 120 k-points, spin-polarised): from 2.6 min to 5.7 min (both of those: 4 steps) on 16 vCPUs (AMD EPYC), summing to 27 min."]}}